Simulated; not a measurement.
{"film": "amorphous In–Zn oxide (In:Zn = 1:1)", "defect": "one H in an oxygen vacancy", "method": "Plane-wave PAW DFT in VASP 6.6.1, with the potentials In_d, Ga_d_GW, Zn, O and H, at 450 eV, in a periodic amorphous cell of about 72 metal atoms, made self-consistent at the one k-point (¼, ¼, ¼). Each run begins with a rough one in PBEsol, which in a charged cell gives a BRMIX warning, as it starts from neutral atoms. Every run is a single point at a structure that r²SCAN relaxed in our DFT code, in a cell that a learned potential had quenched. A defect's structure is a minimum from a search about one site. It needn't be the lowest there, nor its charge the stable one. The cell has one defect for about 100 O, and a uniform background cancels any charge. Its O are matched to the perfect film's by the least movement, which also names any vacant site, and a distance from the defect is from the nearest of that site and its H. r²SCAN and LAK are meta-GGAs, and HSE06 is a screened hybrid. A quadrupole coupling, as NMR sees it, is C_Q = eQV_zz/h, where V_zz is the largest principal value in size of the electric field gradient at the nucleus, with the atoms at rest and no spin. η is that tensor's asymmetry, from 0 to 1, and near 1 the sign of C_Q means little. Q is 2.85783 for ²H, −25.58 for ¹⁷O, 772 for ¹¹⁵In, 107 for ⁷¹Ga and 122 for ⁶⁷Zn, in mb (Pyykkö, Mol. Phys. 116, 1328, 2018), the last good to 8%. The cores are frozen, so their polarisation is left out. The atoms described are any H, any hydroxyl's O, the nearest metal to any H on metal and, where electrons are trapped, the nearby metal or pair of metals whose spheres gain most s electrons in r²SCAN. Beside an H, those must also match the metals that hold the electrons in our DFT code. If that leaves no O or no metal, the most changed one is added, which is that within 4 Å whose 1s level the defect moves most, up or down. In, Ga and Zn count as bonded to O within 2.65, 2.35 and 2.5 Å, and to H within 2.45, 2.2 and 2.25, and H to O within 1.3.", "film's_making": "The film is modelled by 7 cubic, periodic and stoichiometric cells of 162 atoms, with no surface and no hydrogen of their own. A learned potential cooled each from a melt, at 10 K/ps from 1,900 to 700 K, at no pressure. 5 more of this film's cells were dropped for beginning to crystallise. r²SCAN relaxed the cells to zero pressure, though a cube keeps a shear stress of about 1 GPa, and aged them: it put a vacancy (neutral, and +2) or a proton at each O, or a hydride beside each metal atom, relaxed, undid that and relaxed again, and kept any form that was over 0.04 eV lower with no O–O or metal–metal bond. A wider search can still find lower ones. A sputtered or ALD film isn't made so, and its structure may differ.", "known_errors": "Against PySCF's r²SCAN with all electrons in 11 small molecules, the gradients at In, Ga and Zn were on average 10 to 12% too small with the usual potentials, and 2 to 4% with semicore ones, which free the next s and p shells. With either they were about 4% too small at O, and 3% too large at H. In four cells of amorphous InGaZnO₄, semicore potentials raised In's by 10%, Ga's by 9% and Zn's by 4%. No value here is corrected for that. In five defects' cells with the usual potentials, a cutoff of 600 eV or four k-points moved an element's in r²SCAN by under 1% on average. No larger cell was tried, and no second code has repeated a film.", "lab_check": "Against seven measured couplings of Zn, Ga and O in crystalline oxides and hydroxides, r²SCAN's median miss was 20%, which misses our bar of 15%, LAK's 20% and HSE06's 18%. r²SCAN's were 20 to 26% too small at three Ga, 43% at the one Zn, and up to 17% too large at three O. With semicore potentials, which we tried afterwards, its median miss was 18%. We found none at In or H, or in a film.", "series": "Quadrupole couplings: single H atoms in oxygen vacancies in amorphous In–Zn oxide (In:Zn = 1:1)", "cell": {"name": "cell 4, site 109", "atoms_with_no_defect": "In36 Zn36 O90", "side_Å": 12.76, "film's_density_g/cm³": 6.32}, "charge": "+1", "hydrogen_is": "H on metal", "metals_about_the_vacant_site_in_the_perfect_film": "In4", "atoms_within_4_Å_of_the_defect_or_described_below,_by_their_numbers_in_this_cell,_xyz_in_Å": "the vacant site: -0.21 -0.22 -0.08; H 161: 0.00 0.00 0.00; In 20: -0.07 1.85 -0.24; In 2: -0.97 -0.41 1.94; O 156: -0.15 1.50 2.11; O 126: -2.52 -1.14 0.74; O 121: -2.10 1.37 -1.21; In 3: -2.56 -0.62 -1.51; O 88: -0.75 -0.50 -2.95; O 82: 1.79 -1.21 -2.21; Zn 71: 1.01 0.50 -2.92; In 32: -0.01 -2.40 -2.40; O 147: 2.63 0.10 1.81; O 97: 0.04 -2.15 2.60; O 86: 0.36 2.32 -2.41; O 110: 1.62 2.99 0.47; O 145: -2.10 -2.67 -1.61; O 83: 3.37 1.26 -1.19; Zn 42: 1.71 1.49 3.06; O 93: -1.09 3.68 -0.04; O 154: 0.53 -3.89 -0.95; Zn 57: 3.63 -0.58 -1.39", "about_this_form": ["The film doesn't go back once this defect is undone, so its changes include a lasting rearrangement."], "nuclei": [{"nucleus": "²H of atom 161", "is": "an H on metal", "neighbours_(and_how_many_O_each_metal_has)": "In at 1.86 Å (5 O), In at 2.21 Å (4 O); nearest O at 2.59 and 2.79 Å", "C_Q_MHz": {"r²SCAN": 0.035, "LAK": 0.036, "HSE06": 0.036}, "η": {"r²SCAN": 0.5, "LAK": 0.5, "HSE06": 0.5}}, {"nucleus": "¹⁷O of atom 88", "is": "the most changed O within 4 Å", "neighbours_(and_how_many_O_each_metal_has)": "Zn at 2.02 Å (4 O), In at 2.08 Å (5 O), In at 2.12 Å (5 O), In at 2.32 Å (6 O)", "from_the_defect_Å": 2.94, "in_the_perfect_film": "Zn at 1.91 Å (4 O), In at 2.02 Å (6 O), In at 2.10 Å (6 O)", "moved_from_there_Å": 0.27, "in_the_perfect_film_in_r²SCAN": {"C_Q_MHz": 3.95, "η": 0.15}, "C_Q_MHz": {"r²SCAN": -2.39, "LAK": -2.27, "HSE06": -2.52}, "η": {"r²SCAN": 0.58, "LAK": 0.57, "HSE06": 0.55}}, {"nucleus": "¹¹⁵In of atom 20", "is": "the nearest metal to an H on metal", "neighbours": "O at 2.11, 2.16, 2.26, 2.30 and 2.38 Å; H at 1.86 Å; nearest metal Zn at 3.18 Å", "from_the_defect_Å": 1.86, "in_the_perfect_film": "O at 2.07, 2.12, 2.13, 2.21 and 2.29 Å; nearest metal In at 3.22 Å", "moved_from_there_Å": 0.06, "in_the_perfect_film_in_r²SCAN": {"C_Q_MHz": -188, "η": 0.57}, "C_Q_MHz": {"r²SCAN": -249, "LAK": -248, "HSE06": -259}, "η": {"r²SCAN": 0.79, "LAK": 0.77, "HSE06": 0.8}}], "other_atoms_within_4_Å": {"columns": "the atom (and its neighbours), its distance from the defect in Å, C_Q in MHz in the perfect film in r²SCAN, the same here in r²SCAN, LAK and HSE06, and η here in r²SCAN", "rows": ["In 2 (4 O and 1 H, was 5 O) 2.17 180 199 196 213 0.92", "O 156 (In2Zn2) 2.59 -2.56 -3.45 -3.28 -3.64 0.81", "O 126 (In3Zn) 2.61 2.88 3.28 3.10 3.46 0.39", "O 121 (In3) 2.72 3.05 4.77 4.45 4.98 0.55", "In 3 (6 O) 2.78 -258 -254 -253 -267 0.31", "O 82 (InZn3) 3.09 3.20 3.84 3.52 4.06 0.80", "Zn 71 (4 O) 3.13 16.4 20.2 20.6 20.6 0.60", "In 32 (5 O) 3.19 201 228 225 241 0.46", "O 147 (In2Zn2, was In3Zn2) 3.20 -1.72 4.80 4.44 5.05 0.56", "O 97 (In3Zn) 3.31 2.47 2.42 2.21 2.60 0.61", "O 86 (In3Zn) 3.37 -2.04 -2.47 -2.36 -2.55 0.03", "O 110 (In3) 3.43 5.42 5.58 5.18 5.90 0.38", "O 145 (In3Zn) 3.45 2.81 3.98 3.73 4.21 0.14", "O 83 (In2Zn) 3.79 3.13 3.36 3.01 3.61 0.38", "Zn 42 (4 O) 3.80 27.1 15.2 15.5 15.6 0.95", "O 93 (In4) 3.84 2.97 2.74 2.58 2.91 0.17", "O 154 (In3Zn) 3.84 -2.69 -3.16 -2.95 -3.38 0.74", "Zn 57 (4 O) 3.93 28.5 27.7 28.2 28.2 0.75"]}, "run_times": ["r²SCAN ground state, with core levels and field gradients, in VASP, 2 runs (162 atoms): 439 to 742 s each on 16 vCPUs (AMD EPYC, Intel Xeon).", "LAK ground state, with core levels and field gradients, in VASP (162 atoms): 824 s on 16 vCPUs (Intel Xeon).", "HSE06 ground state, with core levels and field gradients, in VASP (162 atoms): 2,701 s on 16 vCPUs (Intel Xeon)."]}